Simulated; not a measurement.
{"formula": "BaCeAgSe2S", "space_group": "Cmcm", "property": "orbital make-up of the electronic states", "method": {"name": "r²SCAN+rVV10, with Löwdin's projections of the states", "program": "our DFT code", "known_error": "In our tests on 61 crystals, our DFT code and VASP agreed within 0.05 eV on a centre and 1 point on a share nine times in ten, but another choice of orbitals often changes a share by 10 to 60% of itself, and typically moves a centre by 0.1 eV, or by 0.3 for an early metal's d and 0.7 for a metal's p."}, "notes": ["Our DFT code projects the states on free atoms' orbitals, made orthogonal by Löwdin's method, and our own script averages over energy, so counts and shares are approximate.", "A shell's centre is the mean energy of the middle 80% of its filled states, over all its element's atoms, and its marks are the means around their 10% and 90% points. Its count includes its share of the bonds, so a formally empty shell has one too.", "Energies are from the valence-band top, and states are counted down to −12 eV, or −17 for Ba 5p, Ce 5d, Se 4p and S 3p. A shell may have gaps between its marks, so its centre is a mean and needn't be a level. Weight in a distant band can pull a mark far out, and the centre too.", "The shares of the highest filled and the lowest empty state are means over any states that are degenerate with them. Those within 0.3 eV can differ, since a flatter band nearby can outweigh that state.", "The rest of the states lies in shells that aren't named, such as most elements' outer s, or in no orbital, as between the atoms. Most metals' empty p shells aren't projected on, so their neighbours' counts and shares take in part of that weight.", "The empty d shell of Ba is projected on for the shares, and not for the counts.", "The d shells of Ba and Ce are wide enough to take in part of the neighbours' states, so their weight in the filled states can be too high.", "These states are calculated without spin–orbit coupling, which would split Ba 5p, Ce 4f and Se 4p.", "The remaining notes are on the crystal's structure and ground state.", "r²SCAN leaves the 4f electron of trivalent Ce at the Fermi level, which can make an insulator a metal. A partly filled 4f shell has several states in r²SCAN, and a calculation can end in one that is up to 0.1 eV per atom above the lowest.", "Beside the open 4f shell of trivalent Ce, Eu or Yb, the gap in r²SCAN+rVV10 usually opens at the 4f levels, and was 4 to 8 times too narrow in our tests on five oxides.", "r²SCAN+rVV10 can choose the wrong magnetic order, or give one to a crystal that really has none."], "caution": "The crystal's structure or ground state is in some doubt; see the notes after the results.", "structure": {"cell": {"a": 4.325, "b": 14.008, "c": 10.699}, "sites": [["Ag", "4c", 0, 0.4727, 0.25], ["Ba", "4c", 0, 0.7398, 0.25], ["Ce", "4a", 0, 0, 0], ["Se", "8f", 0, 0.3576, 0.0565], ["S", "4c", 0, 0.0746, 0.25]], "relaxed_in": "r²SCAN+rVV10", "starting_structure": "a calculated one from the Open Quantum Materials Database"}, "values": {"filled_shells": {"Ag 4d": {"electrons_per_atom": 9.7, "centre_eV": -4.86, "lower_mark_eV": -5.6, "upper_mark_eV": -2.6}, "Ba 5p": {"electrons_per_atom": 6.0, "centre_eV": -13.73, "lower_mark_eV": -14.3, "upper_mark_eV": -12.7}, "Ce 5d": {"electrons_per_atom": 1.9, "centre_eV": null, "lower_mark_eV": null, "upper_mark_eV": -2.1}, "Ce 4f": {"electrons_per_atom": 1.3, "centre_eV": -0.26, "lower_mark_eV": -2.2, "upper_mark_eV": 0.0}, "Se 4p": {"electrons_per_atom": 4.9, "centre_eV": -2.82, "lower_mark_eV": -4.7, "upper_mark_eV": -1.7}, "S 3p": {"electrons_per_atom": 4.9, "centre_eV": -3.66, "lower_mark_eV": -5.6, "upper_mark_eV": -2.0}}, "shares_within_0.3_eV_of_the_valence_band_top_percent": {"Ce 4f": 99}, "shares_within_0.3_eV_of_the_conduction_band_bottom_percent": {"Ce 4f": 60, "Ce 5d": 20, "Ba 5d": 13, "Se 4p": 2, "S 3p": 1, "Ag 4d": 1, "the rest": 3}, "shares_of_the_highest_filled_state_percent": {"Ce 4f": 100}, "shares_of_the_lowest_empty_state_percent": {"Ce 5d": 49, "Ba 5d": 36, "Ag 4d": 4, "Se 4p": 4, "S 3p": 3, "the rest": 6}}, "ground_state": {"method": "r²SCAN+rVV10", "program": "our DFT code", "energy_above_hull_meV_per_atom": 0, "magnetic_order": "antiferromagnetic", "kind_of_order_is_decided_in_this_method": false}, "notes_on_the_results": {"notes": ["Part of Ce 5d lies far down, among the s bands, which pull its lower mark down to −12.0 eV, and can pull its centre too, which comes out at −4.21 eV, so neither is given as a value.", "The highest energy at which Ba 5p holds most of the states is −13.47 eV, with no empty range between that and the next filled states.", "The remaining notes are on the crystal's structure and ground state.", "The magnetic order is undecided, since the states that were compared may fill their orbitals differently."]}, "run_times": {"this_property": ["Our DFT code, r²SCAN+rVV10 single point with density of states, 2 runs (24 atoms, 63 k-points, 312-point k-mesh for the density of states, spin-polarised): 1.8 to 3.6 min each on 16 vCPUs.", "Of these, the runs added for the analysis of the shells (methods run: r²SCAN+rVV10) used 29 vCPU-minutes.", "Of these, the runs added for the analysis of the band edges (methods run: r²SCAN+rVV10) used 57 vCPU-minutes.", "A calculation may also rest on runs that weren't added for it."]}}